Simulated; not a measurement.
{"fragment": "NH3", "formula": "H3N", "face": "Al₃Ti(110)", "about": "Part of a network of reactions for the thermal atomic layer deposition of Al3Ti on itself. The slab was cut from the crystal at rev-vdW-DF2's lattice (a = 3.833, c = 8.610 Å), and is 8.1 Å thick, with its lowest 57% of atoms held and Al outermost. In rev-vdW-DF2 it had the lowest surface energy of 23 endings of 9 low-index faces that aren't polar, each in its smallest cell, at chemical potentials midway between those of the film's equilibria with its two neighbouring solids. In rev-vdW-DF2's tests of this slab with Cl, CO and an adatom, a finer k-mesh than the energies' moved an energy of adsorption by up to 0.03 eV (1.9%), a wider cell (where the site was the same) by 0.007 eV (0.5%), and more held layers by 0.07 eV (4.5%), where the percentages are of those energies' mean size.", "method": "Plane-wave PAW DFT. rev-vdW-DF2 made the structures and vibrations, from starts that learned potentials proposed, and r²SCAN+rVV10, optB88-vdW and RPBE are single points on those structures. optB88-vdW is close kin to rev-vdW-DF2, so their agreement shows little, and RPBE has no dispersion, so it binds large fragments too weakly. A star marks what is adsorbed. Each fragment is alone in its cell on a clean face, where a film that grows is crowded and rough. Energies are electronic, with no zero-point energy unless they say so. The slab is Al66Ti18, with its lowest 48 atoms held, in a cell of 1.40 nm² by 25 Å, with a dipole correction. Its k-mesh is 2×2 shifted for structures and 3×3 shifted for energies, which are extrapolated from a Gaussian smearing of 0.2 eV. Each energy had a search for lower electronic states. rev-vdW-DF2's also tested for a magnet, and the other methods have spin only where it found one. Free molecules and solids were relaxed in rev-vdW-DF2 too, in cells and meshes of their own, and each method has one cutoff for them and the slab. Atoms count as bonded within 1.22 times the sum of their covalent radii plus 0.1 Å, and hollows of different stacking aren't told apart. Wavenumbers are with the slab held still, so by the reduced mass the stretch of a bond to one of its atoms is too low, by up to about half where that atom is much the lighter.", "search": "The learned potential PET-MAD relaxed 32 starts, which were made by docking it at random sites. It then tried 16 changes to the lowest. Another learned potential relaxed 96 more starts. DFT relaxed 1 of the proposed structures.", "known_errors": ["Against 9 binding energies of H, O and small molecules on Ru, Rh and Ir, derived from measurements, the mean absolute error was 0.33 eV (29% of the mean size) in rev-vdW-DF2, 0.49 (43%) in r²SCAN+rVV10, 0.33 (29%) in optB88-vdW and 0.29 (25%) in RPBE. In rev-vdW-DF2, all of them were too strong. RPBE's error is mostly that of NH₃ and two alkanes, which it binds too weakly or not at all. In rev-vdW-DF2, 7 differences between them of over 0.2 eV (0.61 on average) were 25% off, and 100% had the right sign. So rev-vdW-DF2 missed our pass mark (0.2 eV and 25%, with differences under 50% off and 85% right in sign). Trends between faces are barely tested. No measured case had a halogen, a precursor or a large ligand, or was on Mo or a compound.", "A random 75 early fragments were searched again, about three times as hard and from another seed. In rev-vdW-DF2 that found a state over 0.1 eV lower (3% of a mean formation energy) in 6 of them, by at most 0.8 eV. The larger ones among them had had about 50 to 65 starts on PET-MAD, where later ones have 112."], "adsorption_energy_eV": {"reaction": "NH3(g) → NH3*", "rev-vdW-DF2": -0.83, "r²SCAN+rVV10": -0.92, "optB88-vdW": -0.82, "RPBE": -0.51, "range": "0.41 eV, 53% of their mean size (0.10 eV without RPBE)", "signs": "agree"}, "desorption": {"about": "Whole, by detailed balance with an ideal gas, assuming that every collision sticks with no barrier, on 15 sites a nm². It may react sooner. The adsorbate's atoms vibrate harmonically on a rigid slab, with imaginary modes and those under 50 cm⁻¹ raised to that, which understates the entropy of what is loosely bound.", "°C": [200, 300, 400], "rev-vdW-DF2_zero_point_change_on_adsorbing_eV": 0.09, "free_energy_of_adsorption_at_10_Pa_eV": {"rev-vdW-DF2": [0.25, 0.46, 0.66], "r²SCAN+rVV10": [0.15, 0.36, 0.57], "optB88-vdW": [0.25, 0.46, 0.67], "RPBE": [0.56, 0.77, 0.98]}, "log10_rate_constant_per_s": {"rev-vdW-DF2": [7.0, 8.3, 9.2], "r²SCAN+rVV10": [5.9, 7.4, 8.5], "optB88-vdW": [7.0, 8.3, 9.2], "RPBE": [10.3, 11.0, 11.5], "range": [4.4, 3.6, 3.0], "range_without_RPBE": [1.1, 0.9, 0.7]}}, "in_rev-vdW-DF2": {"bonded": "N to 1 Al", "bonds_to_the_slab_Å": {"N1–Al(s)": [2.1]}, "own_bonds_Å": {"N1–H2": 1.03, "N1–H3": 1.03, "N1–H4": 1.03}, "bader_charge_e": -0.05, "bader_charges_e": {"N1": -1.2, "H2": 0.38, "H3": 0.38, "H4": 0.39}, "work_function_eV": {"clean": 4.3, "with_it": 3.6}, "largest_move_of_a_slab_atom_Å": 0.12, "wavenumbers_cm-1": "16i 41 115 290 561 580 1190 1580 1581 3289 3410 3414", "structure_Å": "N1 0.00 0.00 2.21; H2 -0.64 0.72 2.57; H3 0.92 0.16 2.63; H4 -0.35 -0.91 2.54; Al(s) 0.05 0.04 0.12"}, "run_times": ["a search for a fragment's poses with the learned potential PET-MAD (88 atoms): 188 s on 16 vCPUs (Intel Xeon).", "relaxations with a learned potential, and not DFT (88 atoms): 8 s on one shared H100.", "rev-vdW-DF2 relaxation of a slab, 2 runs (84 to 88 atoms): 22 to 41 s each on 16 vCPUs (AMD EPYC).", "rev-vdW-DF2 single point on a slab, with a search for lower electronic states, 3 runs (84 to 88 atoms): 16 to 289 s each on 16 vCPUs (AMD EPYC, Intel Xeon).", "r²SCAN+rVV10 single point on a slab, with a search for lower electronic states, 2 runs (84 to 88 atoms): 87 to 111 s each on 16 vCPUs (AMD EPYC).", "optB88-vdW single point on a slab, with a search for lower electronic states, 2 runs (84 to 88 atoms): 23 to 34 s each on 16 vCPUs (AMD EPYC).", "RPBE single point on a slab, with a search for lower electronic states, 2 runs (84 to 88 atoms): 21 to 23 s each on 16 vCPUs (AMD EPYC).", "rev-vdW-DF2 force constants of an adsorbate by finite differences in the DFT code (88 atoms): 313 s on 16 vCPUs (AMD EPYC)."]}